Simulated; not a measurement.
{"formula": "TlTaOBr2Cl2", "space_group": "C2", "property": "one free layer's structure and bands, and the energy to peel it off the crystal", "method": {"name": "r²SCAN+rVV10, with HSE06 for the gap that is marked so", "program": "dft", "known_error": "In our tests its exfoliation energies lay within the wide scatter of measurements for three crystals and 35% under the one measurement for a fourth, the gaps of 11 monolayers were on average a fifth narrower than tunnelling spectra give on a substrate (which itself narrows them), and the ionisation energies of three dichalcogenides were within 0.15 eV of the usual values on a substrate, so that with the narrow gaps their affinities came out 0.4 to 0.6 eV too large, while wide-gap BN's ionisation energy was 1.5 eV too small. Those tests were all without HSE06."}, "notes": ["X lies along the layer's a, and Y along its b.", "The layer's other figures leave out spin–orbit coupling.", "The shortest contact between the crystal's layers is Cl–Cl.", "The layer was relaxed with about 14 Å of vacuum between its images, keeping its symmetry, and wasn't tested for distortions or unstable vibrations. Its cell is converged to about 0.3% by its stress, with any steps made between relaxations in fixed cells.", "The space group and the ground state are the bulk crystal's, as are the sizes of the errors in the later notes, though their warnings about the method hold for the layer too.", "The remaining notes are on the crystal's structure and ground state.", "The gap of a halide in r²SCAN+rVV10 is typically 25 to 35% too narrow, by our tests."], "caution": "Some of these results are doubtful; see the notes after them.", "structure": {"free_layer": {"layer_group_in_its_standard_setting": "p211", "cell": {"a": 3.879, "b": 7.515, "gamma": 90.0}, "columns": ["element", "x", "y", "height_Å"], "atoms": [["Tl", 0.2362, 0.0, 0.0], ["Ta", 0.7623, 0.5, 0.0], ["O", 0.2372, 0.5, 0.0], ["Br", 0.7311, 0.7325, -1.854], ["Br", 0.7311, 0.2675, 1.854], ["Cl", 0.7298, 0.2703, -1.644], ["Cl", 0.7298, 0.7297, 1.644]], "relaxed_in": "r²SCAN+rVV10"}, "bulk_crystal": {"cell": {"a": 12.579, "b": 3.881, "c": 7.606, "beta": 107.85}, "sites": [["Tl", "2a", 0, 0, 0], ["Ta", "2b", 0, 0.4719, 0.5], ["O", "2b", 0, 0.9982, 0.5], ["Br", "4c", 0.1542, 0.5055, 0.8091], ["Cl", "4c", 0.136, 0.5064, 0.3412]], "relaxed_in": "r²SCAN+rVV10", "starting_structure": "a calculated one from the Open Quantum Materials Database"}}, "values": {"exfoliation_energy_meV_per_Å2": 15.0, "exfoliation_energy_meV_per_atom": 63, "layer_band_gap_eV": 2.16, "layer_gap_is_direct": false, "layer_least_direct_gap_eV": 2.59, "layer_valence_top_at": "Y", "layer_conduction_bottom_at": "X", "layer_band_gap_hse06_eV": 2.72, "layer_band_gap_with_spin_orbit_eV": 2.08, "layer_ionisation_energy_eV": 7.16, "layer_electron_affinity_eV": 5.0, "layer_magnetic_order": "none", "layer_thickness_between_outermost_nuclei_Å": 3.71, "layer_strain_when_freed_percent": {"least": -1.2, "greatest": 0.0}, "layer_spacing_in_the_crystal_Å": 5.99, "shortest_contact_between_layers_Å": 3.68}, "ground_state": {"method": "r²SCAN+rVV10", "program": "dft", "energy_above_hull_meV_per_atom": 0, "magnetic_order": "none"}, "notes_on_the_results": {"notes": ["Where the edges lie is less sure than the gap, since other valleys may come close.", "In HSE06, by the DFT code, at the same positions and without spin–orbit coupling, the layer's gap is 2.72 eV, indirect by 0.49 eV. The crystal's gap in HSE06 is 2.71 eV.", "In the DFT code's r²SCAN+rVV10, the layer's gap is 2.08 eV with spin–orbit coupling and 2.16 eV without."]}, "run_times": {"this_property": ["r²SCAN+rVV10 single point, 9 runs (7 atoms): from 11 s to 26 s (both of those: 90 k-points) on 4 vCPUs (Intel Xeon), summing to 2.4 min.", "r²SCAN+rVV10 relaxation in a fixed cell, 4 runs (7 atoms, 18 k-points, cell with vacuum): from 15 s to 32 s (both of those: 5 steps) on 4 vCPUs, summing to 88 s.", "r²SCAN+rVV10 single point with band energies, 4 runs (7 atoms, 18 k-points): from 7 s (bands at 54 k-points, cell with vacuum) to 15 s (bands at 49 k-points, cell with vacuum) on 16 vCPUs, summing to 43 s.", "HSE06 single point with band energies, 2 runs (7 atoms): 12 s (60 k-points, bands at 2 k-points) and 17 s (18 k-points, bands at 6 k-points, cell with vacuum) on 16 vCPUs (AMD EPYC).", "r²SCAN+rVV10+SOC single point with band energies (7 atoms, 15 k-points, bands at 13 k-points, cell with vacuum): 7 s on 16 vCPUs (AMD EPYC).", "Together these used 37 vCPU-minutes."]}}